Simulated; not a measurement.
{"formula": "Ni19Ge12", "space_group": "C2", "property": "relaxed structure and formation energy", "method": {"name": "r²SCAN", "program": "dft", "known_error": "On alloys and other crystals with few anions or none in our tests, it missed measured formation enthalpies by 0.05 eV per atom and volumes by 1.5% on average. Its competing phases and elements may have used one too. Put on one zero, their energies agreed within 0.13 meV per atom in nine of ten, but about one magnetic run in fifty ended in another state."}, "notes": ["A learned potential took the relaxation's first steps, and DFT finished it. No distortion of lower symmetry was looked for, except any that an order of spins or orbitals brings, so the crystal may be unstable against one.", "The hull is built from a list of measured and predicted phases of these elements, in the same method. Most of those were relaxed by a learned potential and then loosely by DFT, which in a few left the potential's cell as it was.", "In our tests the cohesive energies of 22 transition metals missed by 0.4 eV per atom on average, and a compound carries its elements' errors in proportion.", "The states at the Fermi level are averaged over about 0.1 eV.", "A label such as Ni1 counts that element's sites, in the structure's order.", "The formation energy is relative to ferromagnetic fcc Ni and diamond Ge.", "Our list of phases has no other structure of this formula, so none was compared."], "values": {"formation_energy_eV_per_atom": -0.269, "energy_above_hull_meV_per_atom": 1, "cohesive_energy_eV_per_atom": 4.62, "band_gap_eV": 0.0, "states_at_fermi_level_per_eV_per_atom": 0.57, "unenhanced_sommerfeld_coefficient_mJ_per_K2_per_mol_of_atoms": 1.35, "density_g_per_cm3": 8.63, "volume_Å3_per_atom": 12.33, "magnetic_order": "none", "dimensions_of_bonding": 3, "is_polar": true, "nearest_neighbours_Å": {"Ni–Ge": 2.32}, "neighbours": {"Ni1, Ni2, Ni7 and Ni8": "5 Ge at 2.32 to 2.58 Å and 6 Ni at 2.52 to 2.66 Å", "Ni3, Ni5 and Ni6": "6 Ge at 2.38 to 2.84 Å and 6 Ni at 2.51 to 2.65 Å", "Ni4, Ni9 and Ni10": "6 Ge at 2.34 to 2.86 Å and 5 Ni at 2.47 to 2.66 Å", "Ge1 and Ge7": "9 Ni at 2.32 to 2.86 Å", "Ge2": "10 Ni at 2.33 to 2.72 Å", "Ge3 and Ge5": "9 Ni at 2.32 to 2.85 Å", "Ge4": "9 Ni (7 at 2.32 to 2.51 and 2 at 2.82 to 2.84 Å)", "Ge6": "8 Ni at 2.34 to 2.69 Å"}, "shortest_distances_of_other_pairs_Å": {"Ge–Ge": 3.1}, "lowest_mixture_of_other_formulas": [{"formula": "Ni5Ge3", "space_group": "C2/c", "share_of_atoms": 0.516, "formation_energy_eV_per_atom": -0.27, "structure_is_from": "the Materials Project"}, {"formula": "Ni3Ge2", "space_group": "Pnma", "share_of_atoms": 0.484, "formation_energy_eV_per_atom": -0.271, "structure_is_by_analogy": true}], "energy_above_that_mixture_meV_per_atom": 1}, "structure": {"cell": {"a": 11.53, "b": 6.644, "c": 9.98, "beta": 90.02}, "sites": [["Ni", "2a", 0, 0, 0], ["Ni", "4c", -0.0007, 0.3291, 0.2417], ["Ni", "4c", 0.0046, 0.67, 0.626], ["Ni", "4c", 0.0126, 0.6636, 0.8773], ["Ni", "4c", 0.1591, 0.1526, 0.6257], ["Ni", "4c", 0.1602, 0.161, 0.374], ["Ni", "4c", 0.1658, 0.8267, 0.2478], ["Ni", "4c", 0.1702, 0.4976, 0.4995], ["Ni", "4c", 0.172, 0.1479, 0.8768], ["Ni", "4c", 0.1778, 0.1732, 0.1238], ["Ge", "2a", 0, 0.35, 0], ["Ge", "2b", 0, 0.3075, 0.5], ["Ge", "4c", 0.0154, 0.9795, 0.7524], ["Ge", "4c", 0.1492, 0.8449, 0.4979], ["Ge", "4c", 0.1683, 0.5241, 0.7478], ["Ge", "4c", 0.1754, 0.8233, 0.0041], ["Ge", "4c", 0.1817, 0.4791, 0.2518]], "relaxed_in": "r²SCAN", "before_relaxation": {"source": "a calculated one from the Materials Project", "space_group": "C2", "cell": {"a": 11.651, "b": 6.712, "c": 10.063, "beta": 90.07}, "sites": [["Ni", "2a", 0, 0, 0], ["Ni", "4c", 0.002, 0.3321, 0.2456], ["Ni", "4c", 0.0057, 0.6742, 0.6258], ["Ni", "4c", 0.0116, 0.6635, 0.8773], ["Ni", "4c", 0.1594, 0.1545, 0.6258], ["Ni", "4c", 0.1641, 0.1621, 0.3742], ["Ni", "4c", 0.1656, 0.8263, 0.2477], ["Ni", "4c", 0.1681, 0.4991, 0.4964], ["Ni", "4c", 0.169, 0.1581, 0.877], ["Ni", "4c", 0.177, 0.1706, 0.1238], ["Ge", "2a", 0, 0.3514, 0], ["Ge", "2b", 0, 0.3029, 0.5], ["Ge", "4c", 0.0154, 0.9814, 0.7525], ["Ge", "4c", 0.15, 0.8472, 0.4977], ["Ge", "4c", 0.1676, 0.5247, 0.748], ["Ge", "4c", 0.1758, 0.8241, 0.002], ["Ge", "4c", 0.1858, 0.4785, 0.2477]]}}, "notes_on_the_results": {"notes": ["The relaxed crystal is itself among the listed phases, one from the Materials Project, and the Materials Project or the COD lists a sample in its space group.", "No lower state came from starting with parallel or opposed spins."]}, "run_times": {"relaxation_and_ground_state": ["The learned potential PET-OMat, first guess at the structure, which DFT may not use (31 atoms): 14 s on 4 vCPUs (Intel Xeon).", "r²SCAN single point, 9 runs (31 atoms): from 1.8 min (96 k-points, light settings) to 14 min (96 k-points, spin-polarised, light settings) on 4 vCPUs, summing to 44 min.", "r²SCAN single point, 6 runs: from 58 s (31 atoms, 96 k-points, spin-polarised, light settings) to 2.0 min (62 atoms, 48 k-points, spin-polarised, light settings) on 16 vCPUs, summing to 8.3 min.", "r²SCAN single point (31 atoms, 96 k-points, spin-polarised, light settings): 5 s on one H100 GPU.", "r²SCAN relaxation (31 atoms, 96 k-points, 5 steps): 2.5 min on 4 vCPUs (Intel Xeon 6975P-C).", "r²SCAN single point with band energies (31 atoms, 120 k-points, bands at 182 k-points): 6 s on one H100 GPU.", "Together these used 5.3 vCPU-hours and 11 s of an H100."]}}